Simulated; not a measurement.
{"formula": "La4MgPt", "space_group": "F-43m", "property": "orbital make-up of the electronic states", "method": {"name": "r²SCAN, with Löwdin's projections of the states", "program": "our DFT code", "known_error": "In our tests on 61 crystals, our DFT code and VASP agreed within 0.05 eV on a centre and 1 point on a share nine times in ten, but another choice of orbitals often changes a share by 10 to 60% of itself, and typically moves a centre by 0.1 eV, or by 0.3 for an early metal's d and 0.7 for a metal's p."}, "notes": ["Our DFT code projects the states on free atoms' orbitals, made orthogonal by Löwdin's method, and our own script averages over energy, so counts and shares are approximate.", "A shell's centre is the mean energy of the middle 80% of its filled states, over all its element's atoms, and its marks are the means around their 10% and 90% points. Its count includes its share of the bonds, so a formally empty shell has one too.", "Energies are from the Fermi level, and states are counted down to −12 eV, or −17 for La 5d. A shell may have gaps between its marks, so its centre is a mean and needn't be a level. Weight in a distant band can pull a mark far out, and the centre too.", "Densities of states are of both spins, and are converged to about 5%, except beside narrow peaks and in dips. Those at the Fermi level are averaged over about 0.1 eV, so beside a steep edge they take in its tail.", "The rest of the states lies in shells that aren't named, such as most elements' outer s, or in no orbital, as between the atoms. Most metals' empty p shells aren't projected on, so their neighbours' counts and shares take in part of that weight.", "The d shell of La is wide enough to take in part of the neighbours' states, so its weight in the filled states and at the Fermi level can be too high.", "The f shell of La is empty in the free atom, so its count is mixed in from other states, and its weight in the filled states and at the Fermi level depends much on the projection.", "These states are calculated without spin–orbit coupling, which would split Pt 5d."], "values": {"filled_shells": {"La 5d": {"electrons_per_atom": 2.3, "centre_eV": -1.36, "lower_mark_eV": -3.9, "upper_mark_eV": -0.2}, "La 4f": {"electrons_per_atom": 0.1, "centre_eV": -1.52, "lower_mark_eV": -3.9, "upper_mark_eV": -0.2}, "Pt 5d": {"electrons_per_atom": 8.8, "centre_eV": -3.76, "lower_mark_eV": -4.1, "upper_mark_eV": -3.4}}, "states_at_the_fermi_level_per_eV_per_atom": 0.98, "mean_states_per_eV_per_atom_in_ranges_from_the_fermi_level": {"−1.5 to 0 eV": 0.95, "−0.3 to 0 eV": 0.84, "0 to 0.3 eV": 1.29, "0 to 1.5 eV": 1.65}, "shares_at_the_fermi_level_percent": {"La 5d": 75, "La 4f": 7, "Pt 5d": 3, "the rest": 15}, "states_at_the_fermi_level_per_eV_per_atom_of_its_element": {"La 5d": 1.1, "La 4f": 0.11, "Pt 5d": 0.17}}, "structure": {"cell": {"a": 14.536}, "sites": [["La", "16e", 0.0969, 0.0969, 0.0969], ["La", "24f", 0.3133, 0, 0], ["La", "24g", 0.5588, 0.25, 0.25], ["Mg", "16e", 0.328, 0.328, 0.328], ["Pt", "16e", 0.8925, 0.8925, 0.8925]], "relaxed_in": "r²SCAN", "starting_structure": "a calculated one from the Alexandria database"}, "ground_state": {"method": "r²SCAN", "program": "our DFT code", "energy_above_hull_meV_per_atom": 0, "magnetic_order": "none"}, "notes_on_the_results": {"notes": ["Within 1.5 eV of the Fermi level the density of states, per eV and atom and averaged over about 0.1 eV, is highest (2.70) at the upper end of that range. Within 1.5 eV of the Fermi level it is lowest (0.73) at −1.45 eV."]}, "run_times": {"this_property": ["Our DFT code, r²SCAN single point with density of states (24 atoms, 5×5×5 k-mesh, 8×8×8 k-mesh for the density of states, spin-polarised): 4.2 min on 16 vCPUs (AMD EPYC)."]}}